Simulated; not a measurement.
{"material": "amorphous SiO₂/largely crystalline HfO₂ with an oxide layer of 75% Ba and 25% Tb", "family": "dipole layers between amorphous silica and largely crystalline hafnia", "design": {"dopant": "Tb", "codopant": "Ba", "share": 75}, "added_cations_1e14_per_cm2": {"Ba": 5.44, "Tb": 1.81}, "method": "Learned potentials made this structure. NEP89 quenched the two films, and PET-MAD relaxed them, and then, with every mass set to 25 u, melted the middle of the stack at 5000 K, held it at 3200 K for 4.5 ps, cooled it to 1400 K in 9 ps and then to 100 K, and relaxed it. r²SCAN in our DFT code at 500 eV (PAW, Γ point, dipole correction) then relaxed it for up to 12 steps, towards 0.12 eV/Å. Atoms tagged 0 stayed where the potentials put them, and those tagged 2 moved as one body. The undoped stacks' and crystalline oxides' values were calculated beforehand in our DFT code, with the same PAW files. A threshold shift is the vacuum step of a blank, which is the same stack with a layer of HfO₂, less this stack's. The learned potential is poor for open 4f shells, so it melted Y in place of Tb, and only the DFT relaxation tells the two apart. There Tb is trivalent, with its 4f electrons held in the core, so their levels are left out of the gap.", "check_against_measurements": "This method missed its check: for six elements, differences between mean shifts were 0.32 V off, where 0.25 was allowed and predicting no change gives 0.44. That supports a large change's direction, and not its size. The other quantities are unchecked. No measured shift was compared for Ba. No measured shift was compared for Tb.", "limits": "There is no silicon channel, gate metal or fixed charge, and the layer was put at the interface by hand. The potentials have no explicit long-range electrostatics. PET-MAD's energies favour large dipoles more than r²SCAN's do, so it probably exaggerates differences between layers. The slab's free faces can set its gap. The melt's height is fixed by an assumed volume for each oxide, which the added thickness mostly repeats.", "note": "This is one small glass. Its step scatters from glass to glass by 0.6 to 1.2 V, depending on the layer, so only the mean of many is a prediction. A state's shares are as our DFT code divides it among the atoms, and another division would give other shares.", "caution": "Some of these results are doubtful; see the notes after them.", "zero_of_the_shifts": "The blank only adds HfO₂ to HfO₂, which should shift nothing, yet its vacuum step lies 0.26 ± 0.05 V from that of the stack with no layer, for an unknown cause. So the zero of these shifts is unsure by about that much, and those from the blank were mostly more negative than the measured ones.", "threshold_shift_of_all_cells_V": {"mean": -1.059, "standard_error": 0.084, "cells": 127, "mean_from_the_stack_with_no_layer": -0.798}, "r2SCAN": {"vacuum_step_hafnia_less_silica_eV": 1.089, "slab_gap_eV": 2.645, "highest_filled_state_shares": {"O": 0.95, "Si": 0.0, "Hf": 0.03, "Ba": 0.01, "Tb": 0.01}, "lowest_empty_state_shares": {"O": 0.69, "Si": 0.25, "Hf": 0.0, "Ba": 0.06, "Tb": 0.0}, "threshold_shift_V": -2.087, "largest_force_left_eV_per_angstrom": 0.581, "dopants": {"Ba": {"effective_coordination_number": 5.26, "oxygen_bond_angstrom": 2.673, "share_of_its_oxygens_on_Si": 0.36, "share_of_its_oxygens_on_Hf": 0.61}, "Tb": {"effective_coordination_number": 5.69, "oxygen_bond_angstrom": 2.33, "share_of_its_oxygens_on_Si": 0.09, "share_of_its_oxygens_on_Hf": 0.82}}, "Si_O_Si_bridges": 46, "oxygens_on_one_Si": 4, "O_O_bonds": 0}, "structure_from_the_learned_potentials": {"cell_angstrom": [10.5, 10.5, 30.0], "elements": "O O Si Si Si Si O Si O O O Si O O O O O O O O Si Si Si Si O O O O O O O Si O O O O O O Si O Si O O O Si Si Si Si O O Si Si Si O O O Si O O O O O O Si Si Si O O O O O O Hf O O O Hf O Hf O O Hf Hf O Hf O O O O Hf O Hf Hf O O O O O O O O O O O O O O O O Hf O O Hf Hf O Hf O O O O Hf Hf Hf O Hf Hf Hf Hf O O O O O O Hf O O O O Hf Hf O O Hf O O Ba Tb O O O Ba Tb Ba O O Ba O Ba O Ba", "tags": "01000011111001110101001001000010001001101101101111101111101100010011000011211122222122212221112211222121211111121222211212121221121122211211212111111111111111111", "positions_angstrom": [[1.488, 1.186, 7.109], [3.733, 1.547, 9.988], [5.208, 3.607, 6.453], [2.001, 6.512, 8.674], [0.108, 1.765, 7.804], [2.524, 10.424, 6.883], [0.309, 3.71, 11.172], [9.646, 0.759, 13.43], [3.764, 3.347, 11.963], [3.796, 0.698, 12.514], [8.006, 0.313, 13.509], [10.142, 4.735, 8.103], [2.964, 9.984, 8.402], [9.752, 9.46, 10.592], [4.593, 9.656, 10.487], [0.1, 9.958, 13.15], [0.076, 7.246, 5.31], [8.809, 8.162, 12.829], [6.92, 10.474, 6.322], [5.678, 9.594, 12.925], [5.449, 0.636, 6.656], [6.545, 5.991, 6.595], [4.186, 4.946, 11.835], [3.738, 6.014, 6.318], [5.057, 3.62, 8.07], [6.493, 3.54, 9.958], [7.717, 6.801, 5.839], [5.443, 2.107, 5.976], [2.614, 6.814, 5.485], [1.752, 9.341, 5.951], [2.345, 7.277, 10.04], [5.653, 4.68, 9.133], [9.348, 0.839, 7.294], [1.266, 7.563, 7.678], [7.295, 9.644, 11.052], [9.539, 5.99, 7.283], [3.376, 6.123, 7.903], [3.327, 8.433, 12.334], [9.374, 4.466, 11.006], [9.103, 8.836, 6.424], [4.276, 9.703, 12.091], [0.277, 1.688, 9.426], [10.342, 3.314, 7.323], [9.73, 1.427, 11.932], [7.337, 2.41, 10.719], [9.23, 7.217, 6.239], [3.292, 1.878, 11.495], [6.91, 0.004, 12.37], [4.69, 5.324, 10.279], [9.135, 4.521, 9.372], [0.35, 2.109, 10.994], [4.172, 0.146, 9.281], [2.331, 7.323, 11.646], [8.264, 3.394, 11.602], [9.219, 5.801, 11.787], [0.839, 7.732, 12.108], [10.07, 8.802, 12.118], [7.96, 9.428, 8.519], [1.726, 1.666, 11.67], [8.098, 1.252, 9.823], [6.523, 4.466, 6.027], [3.907, 4.44, 5.89], [3.986, 0.092, 6.136], [8.381, 10.117, 9.942], [1.427, 7.761, 6.061], [8.323, 10.082, 7.092], [6.452, 1.494, 11.792], [5.379, 5.227, 12.824], [5.176, 6.732, 6.128], [1.083, 5.178, 8.714], [6.45, 5.825, 8.245], [5.37, 0.556, 8.275], [7.574, 4.176, 20.533], [2.473, 10.242, 16.588], [7.51, 4.26, 22.868], [8.379, 1.432, 18.086], [7.189, 1.037, 19.704], [9.324, 5.246, 21.082], [7.511, 8.041, 24.247], [0.515, 6.794, 22.666], [4.011, 4.265, 22.878], [5.761, 5.376, 23.151], [4.009, 8.044, 24.253], [0.681, 5.799, 19.064], [5.761, 0.132, 23.16], [0.511, 4.264, 22.877], [9.26, 1.495, 24.64], [5.872, 5.345, 21.109], [2.26, 1.5, 24.647], [4.01, 2.796, 24.271], [5.761, 1.497, 24.638], [0.835, 7.234, 20.475], [7.72, 8.405, 20.73], [7.572, 8.091, 18.765], [2.261, 9.192, 24.684], [2.26, 3.944, 24.69], [1.787, 6.742, 16.486], [9.089, 2.801, 20.389], [9.257, 3.94, 24.689], [0.513, 9.518, 22.868], [4.003, 1.546, 22.684], [2.802, 7.806, 20.636], [2.259, 6.749, 24.631], [4.756, 6.172, 18.416], [7.509, 1.542, 22.682], [10.375, 4.576, 16.078], [0.391, 3.35, 18.395], [5.484, 7.936, 20.387], [6.137, 2.699, 20.096], [5.653, 7.964, 18.212], [1.83, 2.726, 20.676], [3.998, 6.794, 22.667], [4.44, 0.109, 17.2], [0.512, 8.042, 24.252], [5.763, 9.188, 24.679], [2.261, 0.138, 23.165], [7.511, 9.515, 22.861], [9.523, 7.915, 20.916], [3.03, 3.974, 16.834], [4.009, 9.519, 22.868], [4.096, 6.059, 20.423], [0.51, 2.795, 24.272], [3.982, 9.452, 20.433], [9.262, 6.745, 24.619], [0.374, 4.034, 20.31], [9.26, 5.376, 23.151], [2.26, 5.382, 23.156], [3.73, 2.258, 20.553], [8.478, 10.309, 20.667], [5.764, 3.942, 24.69], [7.568, 4.701, 18.695], [2.559, 0.208, 21.052], [5.759, 6.748, 24.618], [0.512, 1.547, 22.685], [7.51, 2.793, 24.268], [2.08, 5.46, 21.086], [3.855, 1.315, 18.83], [9.259, 9.185, 24.677], [0.844, 8.683, 18.996], [1.369, 4.93, 17.319], [9.262, 0.132, 23.16], [5.616, 0.112, 21.051], [7.509, 6.788, 22.664], [1.461, 8.583, 17.144], [10.32, 8.718, 16.152], [9.952, 1.556, 14.736], [7.015, 6.915, 11.643], [8.716, 3.484, 17.33], [3.93, 4.105, 19.759], [2.84, 5.856, 12.136], [6.756, 3.749, 16.348], [0.336, 0.718, 19.685], [5.065, 3.991, 17.824], [8.103, 9.924, 16.506], [4.652, 1.545, 15.88], [3.834, 8.964, 18.494], [1.994, 1.946, 15.488], [5.543, 8.926, 16.464], [5.992, 2.98, 14.259], [6.154, 10.414, 18.434], [10.281, 6.63, 14.591]]}, "structure_after_r2SCAN": {"cell_angstrom": [10.5, 10.5, 30.0], "elements": "O O Si Si Si Si O Si O O O Si O O O O O O O O Si Si Si Si O O O O O O O Si O O O O O O Si O Si O O O Si Si Si Si O O Si Si Si O O O Si O O O O O O Si Si Si O O O O O O Hf O O O Hf O Hf O O Hf Hf O Hf O O O O Hf O Hf Hf O O O O O O O O O O O O O O O O Hf O O Hf Hf O Hf O O O O Hf Hf Hf O Hf Hf Hf Hf O O O O O O Hf O O O O Hf Hf O O Hf O O Ba Tb O O O Ba Tb Ba O O Ba O Ba O Ba", "tags": "01000011111001110101001001000010001001101101101111101111101100010011000011211122222122212221112211222121211111121222211212121221121122211211212111111111111111111", "positions_angstrom": [[1.488, 1.186, 7.109], [3.715, 1.544, 9.961], [5.208, 3.607, 6.453], [2.001, 6.512, 8.674], [0.108, 1.765, 7.804], [2.524, 10.424, 6.883], [0.246, 3.814, 11.149], [9.713, 0.778, 13.402], [3.805, 3.325, 11.916], [3.712, 0.65, 12.456], [8.098, 0.279, 13.443], [10.142, 4.735, 8.103], [2.964, 9.984, 8.402], [9.714, 9.405, 10.652], [4.596, 9.649, 10.467], [0.222, 10.032, 13.05], [0.076, 7.246, 5.31], [9.004, 8.148, 13.098], [6.92, 10.474, 6.322], [5.674, 9.596, 12.915], [5.449, 0.636, 6.656], [6.545, 5.991, 6.595], [4.179, 4.927, 11.823], [3.738, 6.014, 6.318], [5.057, 3.62, 8.07], [6.478, 3.5, 9.924], [7.717, 6.801, 5.839], [5.443, 2.107, 5.976], [2.614, 6.814, 5.485], [1.752, 9.341, 5.951], [2.398, 7.292, 10.008], [5.653, 4.68, 9.133], [9.348, 0.839, 7.294], [1.266, 7.563, 7.678], [7.274, 9.605, 11.1], [9.539, 5.99, 7.283], [3.376, 6.123, 7.903], [3.39, 8.377, 12.313], [9.284, 4.531, 10.958], [9.103, 8.836, 6.424], [4.289, 9.683, 12.072], [0.256, 1.737, 9.425], [10.342, 3.314, 7.323], [9.744, 1.539, 11.958], [7.321, 2.401, 10.73], [9.23, 7.217, 6.239], [3.277, 1.881, 11.466], [6.913, 0.028, 12.398], [4.683, 5.307, 10.273], [9.096, 4.506, 9.322], [0.33, 2.214, 10.986], [4.172, 0.146, 9.281], [2.369, 7.306, 11.614], [8.222, 3.436, 11.581], [9.113, 5.884, 11.697], [0.888, 7.723, 12.047], [10.13, 8.781, 12.187], [7.96, 9.428, 8.519], [1.715, 1.787, 11.63], [8.088, 1.213, 9.87], [6.523, 4.466, 6.027], [3.907, 4.44, 5.89], [3.986, 0.092, 6.136], [8.359, 10.066, 9.987], [1.427, 7.761, 6.061], [8.323, 10.082, 7.092], [6.435, 1.5, 11.812], [5.307, 5.232, 12.859], [5.176, 6.732, 6.128], [1.083, 5.178, 8.714], [6.45, 5.825, 8.245], [5.37, 0.556, 8.275], [8.491, 3.679, 20.034], [3.134, 9.618, 16.442], [8.348, 3.684, 22.472], [9.34, 0.763, 17.727], [8.008, 0.46, 19.243], [10.27, 4.738, 20.625], [8.348, 7.465, 23.851], [1.353, 6.218, 22.27], [4.848, 3.69, 22.482], [6.598, 4.8, 22.756], [4.846, 7.468, 23.857], [1.563, 5.12, 18.577], [6.598, -0.444, 22.764], [1.348, 3.689, 22.482], [10.098, 0.919, 24.244], [6.75, 4.753, 20.692], [3.097, 0.924, 24.251], [4.848, 2.22, 23.875], [6.598, 0.921, 24.242], [1.558, 6.5, 20.084], [8.534, 7.84, 20.385], [8.334, 7.609, 18.387], [3.098, 8.616, 24.288], [3.098, 3.368, 24.295], [2.524, 6.153, 15.99], [9.976, 2.261, 19.97], [10.094, 3.364, 24.293], [1.351, 8.943, 22.472], [4.84, 0.97, 22.288], [3.533, 7.134, 20.232], [3.096, 6.173, 24.235], [5.518, 5.568, 18.118], [8.346, 0.966, 22.286], [11.243, 3.973, 15.58], [1.314, 2.658, 17.834], [6.344, 7.336, 20.09], [7.085, 2.204, 19.503], [6.412, 7.372, 17.889], [2.626, 2.024, 20.191], [4.836, 6.219, 22.271], [5.18, -0.448, 16.805], [1.35, 7.466, 23.856], [6.6, 8.612, 24.283], [3.098, -0.438, 22.769], [8.348, 8.939, 22.465], [10.343, 7.387, 20.556], [3.948, 3.417, 16.323], [4.846, 8.943, 22.472], [4.887, 5.392, 20.1], [1.348, 2.219, 23.876], [4.786, 8.7, 20.227], [10.099, 6.169, 24.224], [1.238, 3.364, 19.799], [10.098, 4.8, 22.756], [3.098, 4.806, 22.76], [4.518, 1.537, 20.14], [9.256, 9.746, 20.281], [6.601, 3.366, 24.294], [8.555, 4.162, 18.194], [3.427, -0.391, 20.611], [6.596, 6.172, 24.222], [1.35, 0.971, 22.289], [8.348, 2.217, 23.872], [2.862, 4.793, 20.692], [4.77, 1.033, 18.229], [10.097, 8.609, 24.281], [1.569, 7.952, 18.599], [2.232, 4.324, 16.831], [10.099, -0.444, 22.765], [6.374, -0.399, 20.582], [8.346, 6.212, 22.268], [2.142, 7.936, 16.761], [11.036, 8.162, 15.74], [10.081, 1.384, 14.799], [6.972, 7.028, 12.323], [9.528, 2.747, 16.741], [4.734, 3.453, 19.565], [2.801, 5.813, 12.087], [7.424, 2.952, 16.038], [1.104, -0.004, 19.325], [5.911, 3.254, 17.69], [8.79, 9.349, 16.093], [5.079, 0.738, 15.268], [4.761, 8.521, 18.257], [2.423, 1.244, 15.434], [6.255, 8.249, 16.101], [5.776, 2.956, 14.27], [6.972, 10.036, 17.848], [10.833, 6.064, 14.329]]}, "notes_on_the_results": {"known_limit": "Where our DFT code holds a lanthanide's 4f shell in the core, it uses pslibrary's PAW files with an added f projector. That projector was set by agreement with VASP, so a repeat in VASP isn't wholly independent. "}, "run_times": ["melt and quench of 2 cells with the learned potential PET-MAD, 64 runs (161 atoms): 2,252 to 5,806 s each on 4 vCPUs (AMD EPYC, Intel Xeon).", "r²SCAN relaxation in our DFT code, 127 runs (161 atoms): 147 to 1,047 s each on 16 vCPUs (AMD EPYC, Intel Xeon).", "HSE06 single point in our DFT code, 4 runs (161 atoms): 501 to 868 s each on 16 vCPUs (AMD EPYC, Intel Xeon)."]}